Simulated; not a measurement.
{"formula": "RbNaNbCl6", "space_group": "P-31c", "property": "a calculation that gave no result", "of": {"calculation": "magnetocrystalline anisotropy", "settings": {"functional": "r2SCAN", "self-consistent": false}}, "method": {"name": "magnetocrystalline anisotropy, for the crystal as relaxed in r²SCAN+rVV10", "program": "dft"}, "notes": ["The remaining notes are on the crystal's structure and ground state.", "Without a U, the gap in r²SCAN+rVV10 of a compound with moments on an open d shell can be several times too narrow.", "r²SCAN+rVV10 can choose the wrong magnetic order, or give one to a crystal that really has none."], "caution": "The crystal's structure or ground state is in some doubt; see the notes after the results.", "structure": {"cell": {"a": 6.83, "c": 13.68}, "sites": [["Rb", "2b", 0, 0, 0], ["Na", "2c", "1/3", "2/3", 0.25], ["Nb", "2d", "2/3", "1/3", 0.25], ["Cl", "12i", 0.0366, 0.3876, 0.6462]], "relaxed_in": "r²SCAN+rVV10", "starting_structure": "a calculated one from the Alexandria database"}, "ground_state": {"method": "r²SCAN+rVV10", "program": "dft", "energy_above_hull_meV_per_atom": 57, "magnetic_order": "ferromagnetic", "kind_of_order_is_decided_in_this_method": false}, "notes_on_the_results": {"notes": ["The anisotropy is not settled, since second variation couldn't be solved, and self-consistent runs alone aren't made for an order of so low a symmetry. The finest k-mesh has 30 points, with a smearing of 0.05 eV.", "The remaining notes are on the crystal's structure and ground state.", "The magnetic order is undecided, since the lowest states are too close to rank with confidence.", "The gap depends on the order: in r²SCAN+rVV10 and on the same k-points, another state, with opposed spins and no net moment, has a gap that is 0.08 eV wider.", "A distortion to a lower symmetry strains the crystal by up to 0.6% and shifts atoms by up to 0.04 Å, which is averaged out in the structure that is given."]}, "run_times": {"this_calculation": ["r²SCAN single point with force-theorem magnetic anisotropy, stopped by an error (18 atoms, 30 k-points, spin-polarised): 70 s on 16 vCPUs (Intel Xeon).", "r²SCAN single point (18 atoms, 30 k-points, spin-polarised): 12 s on 16 vCPUs (AMD EPYC).", "pymatgen, Ewald sums of magnetic dipoles: 1 s on 4 vCPUs (Intel Xeon).", "Together these used 22 vCPU-minutes."]}}